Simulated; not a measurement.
{"formula": "Ba2Si", "space_group": "Pnma", "property": "dielectric response", "method": {"name": "r²SCAN perturbation theory, at 0 K", "program": "dft", "known_error": "In our tests against measurements, in r²SCAN, electronic permittivities were typically 5% off (81 crystals)."}, "caution": "Some of these results are doubtful; see the notes after them.", "structure": {"cell": {"a": 8.465, "b": 5.411, "c": 10.121}, "sites": [["Ba", "4c", 0.0189, 0.25, 0.1715], ["Ba", "4c", 0.1464, 0.25, 0.5835], ["Si", "4c", 0.2492, 0.25, 0.9003]], "relaxed_in": "r²SCAN", "starting_structure": "a calculated one from the Materials Project"}, "values": {"static_permittivity": null, "electronic_permittivity": null, "ionic_permittivity": null, "refractive_index": null, "principal_refractive_indices": null, "birefringence": null, "reflectance_below_the_gap": null, "electronic_polarisability_Å3_per_formula_unit": null, "static_permittivity_tensor": null, "electronic_permittivity_tensor": null, "born_charges_e": null, "infrared_active_frequencies_cm-1": null, "permittivity_that_each_adds": null, "other_optical_frequencies_cm-1": null, "highest_polar_longitudinal_frequency_cm-1": null}, "ground_state": {"method": "r²SCAN", "program": "dft", "energy_above_hull_meV_per_atom": 0, "magnetic_order": "none"}, "notes_on_the_results": {"notes": ["The k-mesh may be coarse for the vibrations. It wasn't refined further, since a small error in their forces would change the static permittivity by under 4%.", "The numbers that follow are only as calculated, and are too unsure to count as results. In r²SCAN the least direct gap is only 0.16 eV, which is too small for us to rely on the response to a field.", "Electronic permittivity ε∞, with the ions held: 17.82 along a, 18.29 along b and 16.22 along c, with a mean of 17.44. Well below the gap and above the vibrations, the mean gives a refractive index of 4.177, and the birefringence is 0.250. The least direct gap is only 0.16 eV in r²SCAN, whose gaps are usually too narrow, so the electronic permittivity and the figures that follow from it may be too large. In our tests r²SCAN's ε∞ was 7% above measurement in GaAs, but 29% in Cu₂O, whose band edge has d states.", "Born charges in e, as means over directions: Ba1 +2.59 (principal values +2.24, +2.58 and +2.95), Ba2 +1.83, Si −4.42.", "Static permittivity, with the ions free and the cell held: 36.6 along a, 46.5 along b and 27.3 along c, with a mean of 36.8. Of the 19.4 that the ions add to the mean permittivity, 4.91 comes from the vibration at 144 cm⁻¹ (kinetic energy 80% Si and 20% Ba), 4.50 from that at 68 cm⁻¹ (90% Ba and 10% Si) and 4.32 from that at 154 cm⁻¹ (86% Si and 14% Ba). The lowest vibration that adds 0.1 or more is at 44 cm⁻¹ (97% Ba), and adds 0.80. The polar vibrations' mean frequency, weighted by what each adds and taken over inverse squares, is 89 cm⁻¹.", "Optical vibrations at Γ, without the longitudinal shift, run from 37 to 215 cm⁻¹, and number 33. The lowest optical vibration's kinetic energy is 94% Ba, and the highest one's 97% Si. With the field that a long polar wave brings, the highest frequency in any direction is 222 cm⁻¹, and that vibration's kinetic energy is 90% Si.", "The remaining notes are on the crystal's structure and ground state.", "In r²SCAN, a gap as narrow as this crystal's is often half the real one, or less."]}, "run_times": {"this_property": ["r²SCAN DFPT Γ-point phonons, permittivity and Born charges with their ground state (12 atoms, 90 k-points, further k-points of its own for the field's response): 1.9 min on 16 vCPUs (AMD EPYC)."]}}